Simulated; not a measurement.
{"formula": "TbAsSe", "space_group": "Pnma", "property": "electric field gradients and quadrupole couplings", "method": {"name": "r²SCAN", "program": "our DFT code", "known_error": "These runs use's own PAW data, which differ from the ground state's."}, "notes": ["The gradients are for atoms at rest. Vzz is the tensor's principal value of largest size. A coupling is the size of eQVzz/h, for the isotope's tabulated quadrupole moment Q (Stone, IAEA, INDC(NDS)-0833, 2021).", "In our tests on five metals of lanthanides with 4f in the core, each relaxed in both codes, our DFT code's and VASP's gradients at atoms other than the lanthanide and Pt differed by up to a quarter, and small ones and their asymmetries by more.", "Any hyperfine field from the 4f moments of Tb is left out.", "The remaining notes are on the crystal's structure and ground state.", "Tb is calculated as trivalent, with its 4f electrons held in the core, so their moment and levels are left out. Its PAW file is pslibrary's, regenerated with an added f projector that was set by agreement with VASP."], "caution": "Some of these results are doubtful; see the notes after them.", "structure": {"cell": {"a": 17.548, "b": 3.9, "c": 3.949}, "sites": [["Tb", "4c", 0.1397, 0.25, 0.2331], ["As", "4c", 0.0019, 0.25, 0.7105], ["Se", "4c", 0.3126, 0.25, 0.2355]], "relaxed_in": "r²SCAN", "starting_structure": "a calculated one from the Materials Project"}, "values": {"sites": {"Tb": {"Vzz_1e21_V_per_m2": null}, "As": {"Vzz_1e21_V_per_m2": -31.8, "asymmetry": 0.22, "Vzz_axis": "along a", "isotope": "75As", "quadrupole_coupling_size_MHz": 239, "highest_NQR_line_MHz": 121}, "Se": {"Vzz_1e21_V_per_m2": -4.18, "asymmetry": 0.34}}}, "ground_state": {"method": "r²SCAN", "program": "our DFT code", "energy_above_hull_meV_per_atom": 0, "magnetic_order_without_4f_moments": "none"}, "notes_on_the_results": {"notes": ["In 10²¹ V/m², Vzz comes out as +5.2 (asymmetry 0.31) at Tb. That isn't given as a value, since the 4f electrons are frozen as a round shell, which leaves out their own gradient.", "By Löwdin's projections in our DFT code, As's p orbital along the axis of Vzz holds 1.47 electrons, and the two across it 0.99 each on average. These counts move charge from anions to cations, so they compare only between sites with like neighbours, and to about 0.03 electron. In our tests such counts followed large changes of a gradient, but not always those of about 10%.", "At Se, a coarser mesh of k-points may change the gradient by up to a quarter, or by 0.04 × 10²¹ V/m² where it is small.", "The remaining notes are on the crystal's structure and ground state.", "The ground state's bands, in r²SCAN, touch or overlap only slightly, and that functional can close a real gap."]}, "run_times": {"this_property": ["Our DFT code, r²SCAN single point with electric field gradients (12 atoms, 702 k-points): 2.7 min on 4 vCPUs (Intel Xeon).", "Our DFT code, r²SCAN single point with electric field gradients on a coarser k-mesh as a check (12 atoms, 324 k-points): 53 s on 4 vCPUs (Intel Xeon).", "Our DFT code, r²SCAN single point (12 atoms, 160 k-points): 37 s on 4 vCPUs (AMD EPYC).", "Together these used 17 vCPU-minutes."]}}